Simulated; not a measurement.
{"formula": "CsAuCl3", "space_group": "I4/mmm", "property": "relaxed structure and ground state", "method": {"name": "PBEsol", "program": "VASP 6.6.1", "in_general": "The crystal is relaxed with density functional theory in VASP, a plane-wave PAW code, using PBEsol, a GGA functional, with spin. DFT starts from a learned potential's guess (PET-MAD or PET-OMat) where that lies near the starting structure, and from the starting structure too where the guess goes far. A few collinear magnetic orders are tried wherever a moment survives, and the relaxation keeps the starting symmetry unless such an order lowers it. All this is at 0 K, for perfectly ordered crystals, without zero-point energy, spin–orbit coupling, a Hubbard U or long-range dispersion forces. VASP gives the energies, forces and stresses, and our own optimiser moves the atoms and the cell, with the stress corrected for the finite cutoff."}, "values": {"volume_Å3_per_atom": 29.14, "density_g_per_cm3": 4.97, "formation_energy_eV_per_atom": -1.111, "band_gap_eV": 0.55, "least_direct_gap_eV": 0.58, "magnetic_order": "none"}, "structure": {"cell": {"a": 7.331, "c": 10.842}, "sites": [["Cs", "4d", 0, 0.5, 0.25], ["Au", "2a", 0, 0, 0], ["Au", "2b", 0, 0, 0.5], ["Cl", "4e", 0, 0, 0.2118], ["Cl", "8h", 0.2747, 0.2747, 0]], "relaxed_in": "PBEsol", "starting_structure": "a measured one from the Crystallography Open Database", "before_relaxation": {"space_group": "I4/mmm", "cell": {"a": 7.49, "c": 10.87}, "sites": [["Cs", "4d", 0, 0.5, 0.25], ["Au", "2a", 0, 0, 0], ["Au", "2b", 0, 0, 0.5], ["Cl", "4e", 0, 0, 0.212], ["Cl", "8h", 0.272, 0.272, 0]]}}, "measured": ["Measured at an unlisted temperature: a = 7.490 Å and c = 10.870 Å (Elliott and Pauling, Journal of the American Chemical Society, 1938; COD 1010201). Cells that old were often given in kX units, and so may be 0.2% too short. The relaxed volume is 4.5% smaller. In the measured cell, the relaxed fractional coordinates put every atom within 0.03 Å of its measured place."], "notes_on_the_results": {"notes": ["Relaxed CsAuCl₃: space group I4/mmm, 10 atoms in the primitive cell, 29.14 Å³ per atom, 4.97 g/cm³", "Neighbours: Cs has 12 Cl (4 at 3.69 and 8 at 3.76 Å) [CsCl₁₂ cuboctahedron]. Au1 has 6 Cl (2 at 2.30 and 4 at 2.85 Å, the nearest two 180° apart). Au2 has 6 Cl (4 at 2.34 and 2 at 3.12 Å) [AuCl₄ square]. Cl1 has 2 Au at 2.30 and 3.12 Å (180° apart) and 4 Cs at 3.69 Å. Cl2 has 2 Au at 2.34 and 2.85 Å (180° apart) and 4 Cs at 3.76 Å.", "Formation energy: −1.111 eV per atom, from bcc Cs (space group Im-3m), fcc Au (space group Fm-3m) and Cl₂ molecules.", "Magnetism: no moments survive from a start with parallel spins.", "Band gap (PBEsol): 0.55 eV, indirect, from a point near k = (0.4, 0, 0) to a point near k = (0.5, 0, 0). At their nearest, the two edges' k-points lie 0.09 Å⁻¹ apart. The least direct gap is 0.58 eV, at a point near k = (0.47, 0, 0). Here k is in the reciprocal axes of the conventional cell."]}, "run_times": {"this_calculation": ["VASP, PBEsol single point, 3 runs (10 atoms): from 24 s (75 k-points) to 31 s (4×4×4 k-mesh) on 16 vCPUs (AMD EPYC), summing to 83 s.", "The learned potential PET-OMat, finite-difference Hessian to precondition DFT's relaxation (10 atoms): 12 s on 4 vCPUs (Intel Xeon).", "VASP, PBEsol relaxation (10 atoms, 75 k-points, 4 steps): 89 s on 16 vCPUs (AMD EPYC).", "VASP, PBEsol single point with band energies (10 atoms, 75 k-points, bands at 86 k-points): 95 s on 16 vCPUs (AMD EPYC).", "Together these used 72 vCPU-minutes."]}}